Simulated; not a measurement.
{"formula": "TmNi3Ga2", "space_group": "P6/mmm", "property": "relaxed structure and formation energy", "method": {"name": "r²SCAN", "program": "our DFT code", "known_error": "On compounds of trivalent lanthanides with 4f in the core in our tests, it missed measured volumes by 1.5% and five formation enthalpies by 0.1 eV per atom on average. Its competing phases and elements may have used any of our builds. Put on one zero, their energies agreed within 0.13 meV per atom in nine of ten, but about one magnetic run in fifty ended in another state."}, "notes": ["A learned potential took the relaxation's first steps, and DFT finished it. No distortion of lower symmetry was looked for, except any that an order of spins or orbitals brings, so the crystal may be unstable against one.", "The hull is built from a list of measured and predicted phases of these elements, in the same method. Most of those were relaxed by a learned potential and then loosely by DFT, which in a few left the potential's cell as it was.", "The states at the Fermi level are averaged over about 0.1 eV.", "A label such as Tm1 counts that element's sites, in the structure's order.", "A real form can lie above another if it is made at high pressure or temperature. DFT can also misrank two forms, as r²SCAN puts rutile above anatase, and hcp Co above bcc.", "Tm is calculated as trivalent, with its 4f electrons held in the core, so their moment and levels are left out. Its PAW file is pslibrary's, regenerated with an added f projector that was set by agreement with VASP.", "Holding 4f in the core leaves false steps in formation energy from one lanthanide to the next. The energy above the hull mostly cancels these steps. A frozen 4f shell overstates the lanthanides' contraction."], "structure": {"cell": {"a": 8.779, "c": 3.876}, "sites": [["Tm", "1a", 0, 0, 0], ["Tm", "2d", "1/3", "2/3", 0.5], ["Ni", "3f", 0.5, 0, 0], ["Ni", "6l", 0.1791, 0.3582, 0], ["Ga", "6k", 0.3167, 0, 0.5]], "relaxed_in": "r²SCAN", "before_relaxation": {"source": "a calculated one from the Materials Project", "space_group": "P6/mmm", "cell": {"a": 8.883, "c": 3.886}, "sites": [["Tm", "1a", 0, 0, 0], ["Tm", "2d", "1/3", "2/3", 0.5], ["Ni", "3f", 0.5, 0, 0], ["Ni", "6l", 0.1809, 0.3618, 0], ["Ga", "6k", 0.317, 0, 0.5]]}}, "values": {"formation_energy_eV_per_atom": -0.574, "energy_above_hull_meV_per_atom": 10, "band_gap_eV": 0.0, "states_at_fermi_level_per_eV_per_atom": 0.44, "unenhanced_sommerfeld_coefficient_mJ_per_K2_per_mol_of_atoms": 1.04, "density_g_per_cm3": 9.33, "volume_Å3_per_atom": 14.37, "magnetic_order_without_4f_moments": "none", "dimensions_of_bonding": 3, "is_polar": false, "nearest_neighbours_Å": {"Ni–Ga": 2.41, "Ni–Ni": 2.45, "Tm–Ni": 2.72, "Tm–Ga": 3.0}, "neighbours": {"Tm1": "6 Ni at 2.72 Å and 12 Ga at 3.39 Å", "Tm2": "6 Ga at 3.00 Å and 12 Ni (6 at 3.04 and 6 at 3.19 Å)", "Ni1": "4 Ni at 2.45 Å, 4 Ga at 2.52 Å and 4 Tm at 3.19 Å", "Ni2": "4 Ga at 2.41 Å, 4 Ni (2 at 2.45 and 2 at 2.72 Å) and 3 Tm (1 at 2.72 and 2 at 3.04 Å)", "Ga": "6 Ni (4 at 2.41 and 2 at 2.52 Å), 2 Ga at 2.78 Å and 4 Tm (2 at 3.00 and 2 at 3.39 Å) [1 more Ga at 3.22 Å]"}, "shortest_distances_of_other_pairs_Å": {"Tm–Tm": 3.88}, "lowest_mixture_of_other_formulas": [{"formula": "Tm2Ni5Ga5", "space_group": "Pm", "share_of_atoms": 0.667, "formation_energy_eV_per_atom": -0.589, "structure_is_by_analogy": true}, {"formula": "TmNi4Ga", "space_group": "Cmmm", "share_of_atoms": 0.333, "formation_energy_eV_per_atom": -0.497, "structure_is_by_analogy": true}], "energy_above_that_mixture_meV_per_atom": -15}, "notes_on_the_results": {"notes": ["The formation energy is relative to hcp Tm (taken without spin, though weak 5d moments would lower that metal by about 25 meV per atom in r²SCAN with 4f frozen), ferromagnetic fcc Ni and α-Ga.", "The crystal lies 10 meV per atom above another structure of this formula, one built by analogy with a form of ErNi₃Ga₂, in space group P-62m. That structure has a formation energy of −0.584 eV per atom and 14.4 Å³ per atom, and is listed with 18 atoms in its primitive cell. On its own mesh of k-points, that structure's gap is zero in r²SCAN.", "The relaxed crystal is itself among the listed phases, one from the Materials Project, and the Materials Project or the COD lists a sample in its space group.", "No lower state came from starting with parallel spins."]}, "run_times": {"relaxation_and_ground_state": ["The learned potential PET-OMat, first guess at the structure, which DFT may not use (18 atoms): 9 s on 4 vCPUs (AMD EPYC).", "Our DFT code, r²SCAN single point, 5 runs (18 atoms): from 12 s (144 k-points, light settings) to 71 s (468 k-points) on 4 vCPUs, summing to 2.8 min.", "Our DFT code, r²SCAN relaxation (18 atoms, 250 k-points, 6 steps): 11 s on 16 vCPUs (AMD EPYC).", "Our DFT code, r²SCAN single point with band energies (18 atoms, 250 k-points, bands at 108 k-points): 60 s on 4 vCPUs (AMD EPYC).", "Together these used 19 vCPU-minutes."]}}